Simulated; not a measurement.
{"material": "amorphous SiO₂/largely crystalline HfO₂ with an oxide layer of Pr, at 3.6×10¹⁴ cations/cm²", "family": "thinner and thicker dipole layers between amorphous silica and largely crystalline hafnia", "design": {"dopant": "Pr", "codopant": null, "share": 50, "cations": 4}, "added_cations_1e14_per_cm2": {"Pr": 3.63}, "method": "Learned potentials made this structure. NEP89 quenched the two films, and PET-MAD relaxed them, and then, with every mass set to 25 u, melted the middle of the stack at 5000 K, held it at 3200 K for 4.5 ps, cooled it to 1400 K in 9 ps and then to 100 K, and relaxed it. r²SCAN in our DFT code at 500 eV (PAW, Γ point, dipole correction) then relaxed it for up to 12 steps, towards 0.12 eV/Å. Atoms tagged 0 stayed where the potentials put them, and those tagged 2 moved as one body. The undoped stacks' and crystalline oxides' values were calculated beforehand in our DFT code, with the same PAW files. A threshold shift is the vacuum step of a blank, which is the same stack with a layer of HfO₂, less this stack's. The learned potential is poor for open 4f shells, so it melted La in place of Pr, and only the DFT relaxation tells the two apart. There Pr is trivalent, with its 4f electrons held in the core, so their levels are left out of the gap. The blank's layer has as many cations as this one. What HSE06 adds to the blank is taken from a blank with eight. No cell was tested for whether bonds still join the silica to the hafnia.", "check_against_measurements": "At this dose the method failed its check. With La, Al and Y, mean shifts from the blank were 0.165 V off, where predicting no shift gives 0.166, though the three came out in the measured order. From the stack with no layer, which wasn't the check's zero, they were 0.05 V off. The measured values were interpolated or scaled from other doses, and the other elements and quantities are unchecked at this one. No measured shift was compared for Pr.", "limits": "There is no silicon channel, gate metal or fixed charge, and the layer was put at the interface by hand. The potentials have no explicit long-range electrostatics. PET-MAD's energies favour large dipoles more than r²SCAN's do, so it probably exaggerates differences between layers. The slab's free faces can set its gap. The melt's height is fixed by an assumed volume for each oxide, which the added thickness mostly repeats.", "note": "This is one small glass. Its step scatters from glass to glass by 0.6 to 1.2 V, depending on the layer, so only the mean of many is a prediction. A state's shares are as our DFT code divides it among the atoms, and another division would give other shares.", "caution": "Some of these results are doubtful; see the notes after them.", "zero_of_the_shifts": "The blank only adds HfO₂ to HfO₂, which should shift nothing, yet its vacuum step lies 0.21 ± 0.05 V from that of the stack with no layer, for an unknown cause. So the zero of these shifts is unsure by about that much, and those from the blank were mostly more negative than the measured ones.", "threshold_shift_of_all_cells_V": {"mean": -0.309, "standard_error": 0.072, "cells": 127, "mean_from_the_stack_with_no_layer": -0.095}, "r2SCAN": {"vacuum_step_hafnia_less_silica_eV": -0.891, "slab_gap_eV": 4.352, "highest_filled_state_shares": {"Si": 0.0, "O": 0.95, "Hf": 0.05, "Pr": 0.0}, "lowest_empty_state_shares": {"Si": 0.04, "O": 0.55, "Hf": 0.1, "Pr": 0.31}, "threshold_shift_V": -0.511, "largest_force_left_eV_per_angstrom": 0.094, "dopants": {"Pr": {"effective_coordination_number": 4.38, "oxygen_bond_angstrom": 2.333, "share_of_its_oxygens_on_Si": 0.5, "share_of_its_oxygens_on_Hf": 0.61}}, "Si_O_Si_bridges": 42, "oxygens_on_one_Si": 12, "O_O_bonds": 0}, "structure_from_the_learned_potentials": {"cell_angstrom": [10.5, 10.5, 28.0], "elements": "Si O O Si Si Si Si O O Si Si O Si O O O O O O Si O O Si O O O O Si O Si O Si O O O O O O Si O O O Si O Si O Si Si O Si O Si Si O O Si O O O O O O O Si O Si O O O O O O O O O Hf Hf Hf O O O Hf O Hf O Hf O Hf Hf Hf O O O Hf O O Hf Hf O O Hf Hf O O O Hf O O Hf O O Hf O O O O O Hf Hf O O Hf O O Hf O O Hf Hf O O O O O O O O O O O Hf O O O O Pr O O O Pr Pr O O Pr", "tags": "0001100000110101011101100110010111110111010011111000110111100100101010101212122222122221221121121121212111221112112121221122122221112112112111221111111111", "positions_angstrom": [[0.76, 0.581, 5.99], [4.452, 4.374, 8.156], [8.65, 3.185, 6.879], [2.286, 5.881, 13.933], [10.107, 4.778, 10.602], [4.683, 7.5, 6.689], [5.706, 1.906, 6.082], [0.191, 9.733, 6.696], [2.17, 0.05, 5.337], [8.631, 1.666, 6.29], [6.175, 7.087, 10.681], [4.604, 6.968, 10.327], [9.533, 9.768, 7.839], [8.534, 6.705, 13.759], [4.379, 6.017, 6.076], [0.839, 3.814, 11.095], [1.183, 1.844, 6.915], [1.524, 0.315, 11.013], [9.021, 4.805, 11.815], [8.067, 1.341, 12.073], [5.341, 3.475, 5.818], [5.706, 10.314, 9.606], [4.147, 7.743, 15.169], [3.704, 10.429, 7.592], [3.813, 7.754, 8.045], [4.121, 10.337, 11.715], [0.16, 6.328, 10.589], [9.352, 4.511, 7.483], [2.787, 3.875, 6.179], [1.626, 3.231, 12.409], [4.206, 8.718, 5.699], [8.542, 5.141, 13.354], [10.243, 9.869, 9.286], [8.156, 9.566, 14.202], [7.111, 4.437, 13.759], [6.272, 8.547, 11.405], [7.197, 1.58, 5.54], [6.53, 5.902, 11.642], [3.239, 4.329, 9.258], [3.901, 4.062, 10.657], [8.646, 0.603, 7.532], [2.869, 2.15, 12.116], [1.56, 3.396, 7.126], [2.054, 3.38, 8.672], [3.292, 7.161, 9.449], [2.942, 8.806, 15.004], [1.056, 7.41, 11.362], [3.037, 0.922, 11.078], [2.222, 7.992, 10.367], [7.62, 7.162, 7.838], [9.89, 1.242, 5.297], [4.726, 0.668, 8.622], [5.686, 10.023, 11.224], [4.361, 7.048, 16.724], [8.622, 8.436, 7.835], [0.038, 10.158, 10.818], [7.121, 6.97, 9.358], [3.703, 1.381, 9.685], [3.816, 6.45, 14.198], [9.582, 4.357, 9.079], [0.354, 4.46, 6.847], [0.201, 8.785, 11.725], [4.675, 0.869, 5.362], [4.265, 4.461, 6.531], [9.36, 0.497, 11.511], [3.661, 10.243, 5.967], [2.519, 5.788, 9.175], [8.454, 5.859, 7.254], [1.582, 6.94, 12.841], [5.608, 1.663, 7.699], [6.626, 0.447, 12.19], [6.298, 7.531, 6.951], [2.394, 4.447, 13.182], [6.565, 1.485, 22.701], [7.341, 6.88, 16.677], [5.126, 1.484, 21.175], [9.782, 2.584, 14.897], [10.382, 4.979, 21.171], [6.239, 10.232, 20.888], [9.009, 4.978, 22.639], [3.713, 6.739, 20.696], [10.377, 1.483, 21.172], [9.992, 10.291, 17.435], [5.124, 8.485, 21.181], [3.711, 10.237, 20.693], [7.712, 10.232, 22.273], [8.971, 3.223, 20.688], [3.597, 6.516, 18.587], [7.715, 6.731, 22.273], [7.715, 3.228, 22.271], [8.363, 1.727, 13.642], [0.152, 3.258, 16.898], [3.753, 8.489, 22.653], [0.867, 5.215, 17.208], [7.731, 4.719, 18.257], [8.965, 6.733, 20.689], [3.838, 10.47, 18.514], [8.433, 10.049, 18.642], [1.313, 8.484, 22.7], [9.859, 6.73, 16.96], [2.462, 6.733, 22.278], [8.845, 3.01, 18.381], [6.248, 3.232, 20.88], [7.756, 1.388, 18.663], [4.594, 8.422, 18.956], [4.138, 3.248, 18.404], [0.998, 3.231, 20.88], [6.57, 4.98, 22.701], [0.941, 1.253, 17.454], [5.623, 8.416, 15.088], [1.774, 7.032, 17.993], [2.464, 3.231, 22.274], [8.211, 2.632, 16.296], [2.627, 4.674, 18.05], [0.991, 6.733, 20.887], [2.781, 1.766, 17.978], [0.989, 10.234, 20.887], [8.59, 6.545, 18.558], [2.46, 10.234, 22.277], [9.005, 8.483, 22.644], [5.087, 10.176, 17.042], [6.002, 8.364, 17.305], [3.755, 1.484, 22.649], [3.72, 3.23, 20.692], [8.571, 8.002, 15.223], [6.24, 6.734, 20.89], [1.318, 4.981, 22.7], [10.376, 8.484, 21.173], [5.131, 4.981, 21.176], [5.041, 3.255, 16.698], [2.025, 9.886, 17.743], [9.965, 8.365, 19.042], [8.961, 10.234, 20.686], [4.965, 5.076, 19.035], [4.987, 1.514, 19.13], [6.565, 8.482, 22.703], [10.185, 5.048, 18.968], [0.665, 1.075, 15.468], [1.312, 1.487, 22.702], [7.34, 8.268, 18.905], [0.572, 8.516, 17.352], [1.553, 5.718, 15.352], [3.758, 4.982, 22.645], [9.005, 1.478, 22.646], [10.379, 1.742, 19.071], [1.247, 9.902, 14.013], [0.029, 8.597, 15.368], [0.607, 2.395, 13.303], [7.586, 2.529, 11.147], [5.817, 3.84, 11.816], [6.665, 4.597, 16.087], [7.636, 9.513, 16.728], [9.609, 4.473, 14.402], [6.73, 0.399, 15.12]]}, "structure_after_r2SCAN": {"cell_angstrom": [10.5, 10.5, 28.0], "elements": "Si O O Si Si Si Si O O Si Si O Si O O O O O O Si O O Si O O O O Si O Si O Si O O O O O O Si O O O Si O Si O Si Si O Si O Si Si O O Si O O O O O O O Si O Si O O O O O O O O O Hf Hf Hf O O O Hf O Hf O Hf O Hf Hf Hf O O O Hf O O Hf Hf O O Hf Hf O O O Hf O O Hf O O Hf O O O O O Hf Hf O O Hf O O Hf O O Hf Hf O O O O O O O O O O O Hf O O O O Pr O O O Pr Pr O O Pr", "tags": "0001100000110101011101100110010111110111010011111000110111100100101010101212122222122221221121121121212111221112112121221122122221112112112111221111111111", "positions_angstrom": [[0.76, 0.581, 5.99], [4.452, 4.374, 8.156], [8.65, 3.185, 6.879], [2.392, 5.825, 13.795], [10.14, 4.723, 10.579], [4.683, 7.5, 6.689], [5.706, 1.906, 6.082], [0.191, 9.733, 6.696], [2.17, 0.05, 5.337], [8.631, 1.666, 6.29], [6.179, 7.054, 10.664], [4.603, 6.925, 10.323], [9.533, 9.768, 7.839], [8.619, 6.596, 13.547], [4.379, 6.017, 6.076], [0.935, 3.81, 10.971], [1.183, 1.844, 6.915], [1.51, 0.262, 11.027], [9.088, 4.594, 11.804], [8.019, 1.276, 11.99], [5.341, 3.475, 5.818], [5.702, 10.305, 9.6], [4.35, 7.578, 14.946], [3.704, 10.429, 7.592], [3.813, 7.754, 8.045], [4.085, 10.249, 11.677], [0.118, 6.295, 10.584], [9.352, 4.511, 7.483], [2.787, 3.875, 6.179], [1.675, 3.21, 12.295], [4.206, 8.718, 5.699], [8.555, 5.013, 13.296], [10.275, 9.844, 9.262], [8.37, 9.48, 14.03], [7.092, 4.348, 13.653], [6.258, 8.507, 11.391], [7.197, 1.58, 5.54], [6.6, 5.854, 11.569], [3.238, 4.319, 9.258], [3.879, 4.011, 10.652], [8.646, 0.603, 7.532], [2.879, 2.076, 12.1], [1.56, 3.396, 7.126], [2.054, 3.38, 8.672], [3.299, 7.144, 9.44], [3.173, 8.667, 14.807], [1.05, 7.37, 11.306], [3.027, 0.86, 11.06], [2.21, 7.981, 10.326], [7.62, 7.162, 7.838], [9.89, 1.242, 5.297], [4.726, 0.668, 8.622], [5.662, 9.973, 11.211], [4.492, 6.842, 16.485], [8.622, 8.436, 7.835], [0.021, 10.116, 10.803], [7.115, 6.975, 9.341], [3.681, 1.352, 9.676], [3.949, 6.332, 13.949], [9.582, 4.357, 9.079], [0.354, 4.46, 6.847], [0.19, 8.733, 11.692], [4.675, 0.869, 5.362], [4.265, 4.461, 6.531], [9.312, 0.438, 11.434], [3.661, 10.243, 5.967], [2.519, 5.778, 9.169], [8.454, 5.859, 7.254], [1.64, 6.914, 12.761], [5.608, 1.663, 7.699], [6.581, 0.391, 12.204], [6.298, 7.531, 6.951], [2.456, 4.396, 13.062], [6.706, 1.202, 22.468], [7.463, 6.613, 16.5], [5.268, 1.201, 20.943], [9.86, 2.419, 14.754], [10.523, 4.696, 20.938], [6.38, 9.95, 20.656], [9.151, 4.695, 22.407], [3.854, 6.456, 20.463], [10.518, 1.201, 20.94], [10.148, 10.01, 17.188], [5.265, 8.202, 20.948], [3.852, 9.954, 20.46], [7.853, 9.95, 22.041], [9.112, 2.941, 20.455], [3.747, 6.247, 18.349], [7.856, 6.449, 22.041], [7.856, 2.946, 22.039], [8.34, 1.686, 13.537], [0.246, 3.004, 16.69], [3.895, 8.206, 22.42], [0.99, 4.968, 17.024], [7.904, 4.445, 18.094], [9.106, 6.451, 20.456], [3.969, 10.205, 18.281], [8.612, 9.781, 18.435], [1.454, 8.201, 22.468], [9.998, 6.488, 16.775], [2.603, 6.451, 22.045], [8.984, 2.722, 18.214], [6.389, 2.949, 20.647], [7.898, 1.103, 18.502], [4.741, 8.153, 18.732], [4.264, 2.969, 18.146], [1.14, 2.949, 20.648], [6.712, 4.697, 22.468], [1.075, 0.978, 17.192], [5.841, 8.209, 14.89], [1.908, 6.763, 17.858], [2.605, 2.949, 22.042], [8.266, 2.301, 16.155], [2.777, 4.412, 17.774], [1.132, 6.451, 20.655], [2.911, 1.492, 17.729], [1.13, 9.952, 20.654], [8.725, 6.3, 18.347], [2.601, 9.952, 22.044], [9.147, 8.201, 22.411], [5.251, 9.946, 16.83], [6.155, 8.115, 17.108], [3.896, 1.201, 22.417], [3.861, 2.947, 20.459], [8.685, 7.886, 15.015], [6.381, 6.452, 20.657], [1.459, 4.698, 22.468], [10.517, 8.202, 20.94], [5.272, 4.698, 20.944], [5.167, 2.939, 16.442], [2.173, 9.628, 17.466], [10.114, 8.107, 18.825], [9.102, 9.952, 20.454], [5.109, 4.794, 18.78], [5.109, 1.245, 18.896], [6.707, 8.2, 22.471], [10.346, 4.779, 18.761], [0.77, 0.875, 15.201], [1.454, 1.204, 22.469], [7.484, 8.024, 18.714], [0.732, 8.235, 17.136], [1.686, 5.643, 15.216], [3.9, 4.7, 22.413], [9.146, 1.196, 22.414], [10.533, 1.443, 18.837], [1.41, 9.639, 13.837], [0.176, 8.337, 15.161], [0.559, 2.467, 13.141], [7.52, 2.41, 11.011], [5.861, 3.811, 11.716], [6.846, 4.326, 15.979], [7.794, 9.256, 16.543], [9.488, 4.358, 14.486], [6.897, 0.299, 15.081]]}, "notes_on_the_results": {"known_limit": "Where our DFT code holds a lanthanide's 4f shell in the core, it uses pslibrary's PAW files with an added f projector. That projector was set by agreement with VASP, so a repeat in VASP isn't wholly independent. "}, "run_times": ["melt and quench of 2 cells with the learned potential PET-MAD, 64 runs (154 atoms): 2,975 to 7,373 s each on 4 vCPUs (AMD EPYC, Intel Xeon).", "r²SCAN relaxation in our DFT code, 128 runs (154 atoms): 126 to 710 s each on 16 vCPUs (AMD EPYC, Intel Xeon).", "HSE06 single point in our DFT code, 4 runs (154 atoms): 412 to 942 s each on 16 vCPUs (AMD EPYC, Intel Xeon)."]}